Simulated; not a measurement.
{"material": "GaN with Sc on 41.7% of the cation sites, as a (0001) film at +1% biaxial strain", "wanted": "its permittivity, stiffness and piezoelectric constants", "series": ["GaN with n Sc on cation sites, in a cell of 48 formula units, as a film at +1% strain: the number n changes", "GaN with 20 Sc on cation sites, in a cell of 48 formula units, as a film: the strain changes"], "method": "Plane-wave PAW DFT in our DFT code, at 0 K, in a neutral periodic cell of 48 formula units, Ga28Sc20N48, with a smooth cutoff centred at 570 eV (510 in HSE06). Structures were searched with the learned potential PET-MAD, and relaxed on the forces of r²SCAN+rVV10. The cations are in one fixed quasi-random arrangement. The film is a bulk cell with no surfaces, whose plane is held at this strain from the same composition's stress-free wurtzite phase (positive is tensile). Its height is free. Values in r²SCAN, PBEsol and LDA are each relaxed again in that functional, on its own lattice. Gaps are between the last filled and the first empty level on four k-points that include Γ, after a search for lower electronic states, and HSE06's are on the r²SCAN+rVV10 structures. Optical permittivities and Born charges are by perturbation theory, on k-points that our DFT code refines. The ions' harmonic response, the stiffness and the Berry phases are by finite differences on a shifted 2×2×2 k-mesh.", "definitions": "Permittivities are relative and at fixed strain, stiffnesses are at fixed field, and piezoelectric constants are the proper ones. All are those of one domain, with no part from moving walls, hopping defects or a change of phase. Axis 3 is c, from a cation to the anion that it bonds along c, and the tensors are averaged about it. d33f = e33/C33 and e31f = e31 − e33·C13/C33 are a clamped film's, kt² = e33²/(e33² + ε₀·ε33·C33), and the sound speed is the longitudinal one at open circuit. Stiffnesses are the slopes of the stress in the strained state, and C13 is that of σ3. The effective polar frequency is that at which one vibration with all the Born charges' strength would give the ions' part of the permittivity. The shifts are means along axis 3, for a field or a strain along it, and linearity is tested only there. Coordinations are Hoppe's effective ones.", "known_errors": ["Mean errors of r²SCAN+rVV10 against measurements at room temperature, with marks that were set beforehand: undoped wurtzites' stiffness, 5% on 15 values (mark 10%); undoped wurtzites' piezoelectric constants, 17% on 6 values (mark 20%); undoped wurtzites' static permittivity, 8% on 5 values (mark 15%); d33 in wurtzite alloys other than AlScN, 57% on 4 values (mark 30%), which misses; their gain in d33, 37% on 6 changes with doping (mark 50%); wurtzites' optical permittivity, 12% on 11 values (mark 10%) and 37% on 5 changes with doping (mark 50%), which misses.", "For GaN alone, the sizes were off by these amounts: static permittivity +0 to +1% (2 values); stiffness −2 to +5% (5 values); optical permittivity +1% (1 value).", "Most alloys' measured values are films' or resonators', and laboratories differ by up to about half, so that error may not all be the method's. Strained films, GaN's piezoelectric constants and hosts other than AlN, GaN and ZnO weren't checked against measurements.", "Against denser k-meshes, in three alloys, the semilocal permittivities, stiffnesses and e33 moved by 0.2% at most, and the shears' e by under 2%.", "In 8 polar cells VASP, along our DFT code's patterns of shifts, differed on average by 12.6% in the ions' part of ε33, 1.2% in e33 and 0.3% in C33.", "In 12 nitride alloys, the standard deviation between two or three quasi-random arrangements was 0 to 8% in e33, 1 to 12% in d33f and 0 to 5% in ε33."], "phases": {"wurtzite": {"static_permittivity_33": {"r²SCAN+rVV10": 14.74, "r²SCAN": 14.67, "PBEsol": 15.59, "LDA": 15.33}, "static_permittivity_11": {"r²SCAN+rVV10": 11.06, "r²SCAN": 11.15, "PBEsol": 11.7, "LDA": 11.39}, "optical_permittivity_33": {"r²SCAN+rVV10": 6.06, "r²SCAN": 6.03, "PBEsol": 6.63, "LDA": 6.55}, "optical_permittivity_11": {"r²SCAN+rVV10": 5.87, "r²SCAN": 5.85, "PBEsol": 6.37, "LDA": 6.3}, "e33_C_per_m2": {"r²SCAN+rVV10": 2.43, "r²SCAN": 2.28, "PBEsol": 2.41, "LDA": 2.6}, "e31_C_per_m2": {"r²SCAN+rVV10": -0.55, "r²SCAN": -0.5, "PBEsol": -0.53, "LDA": -0.59}, "e15_C_per_m2": {"r²SCAN+rVV10": -0.18, "r²SCAN": -0.16, "PBEsol": -0.18, "LDA": -0.21}, "d33f_pm_per_V": {"r²SCAN+rVV10": 13.92, "r²SCAN": 12.7, "PBEsol": 14.63, "LDA": 15.45}, "e31f_C_per_m2": {"r²SCAN+rVV10": -2.31, "r²SCAN": -2.05, "PBEsol": -2.31, "LDA": -2.63}, "thickness_coupling_kt2_percent": {"r²SCAN+rVV10": 20.6, "r²SCAN": 18.2, "PBEsol": 20.4, "LDA": 22.8}, "C33_GPa": {"r²SCAN+rVV10": 175, "r²SCAN": 179, "PBEsol": 165, "LDA": 168}, "C11_GPa": {"r²SCAN+rVV10": 268, "r²SCAN": 266, "PBEsol": 256, "LDA": 272}, "C12_GPa": {"r²SCAN+rVV10": 139, "r²SCAN": 133, "PBEsol": 133, "LDA": 146}, "C13_GPa": {"r²SCAN+rVV10": 126, "r²SCAN": 122, "PBEsol": 122, "LDA": 132}, "C44_GPa": {"r²SCAN+rVV10": 83, "r²SCAN": 82, "PBEsol": 77, "LDA": 81}, "sound_speed_along_c_km_per_s": {"r²SCAN+rVV10": 6.72, "r²SCAN": 6.74, "PBEsol": 6.52, "LDA": 6.59}, "gap_eV": {"r²SCAN+rVV10": 2.86, "r²SCAN": 2.88, "PBEsol": 2.43, "LDA": 2.6, "HSE06": 3.65}, "lattice_constants_A": {"r²SCAN+rVV10": [3.366, 5.112], "r²SCAN": [3.371, 5.137], "PBEsol": [3.365, 5.109], "LDA": [3.336, 5.049]}, "what_explains_them_in_r²SCAN+rVV10": {"c_over_a": 1.519, "mean_u": 0.3958, "least_and_most_buckling_of_a_column_A": [0.4, 0.61], "volume_per_cation_site_A3": 25.08, "density_g_per_cm3": 4.86, "by_element": {"Ga": {"coordination": 4.0, "bond_A": 1.971, "bader_charge_e": 1.63, "born_charge_11_33_e": [2.76, 2.85], "shift_against_N_pm_per_MV_per_cm": 0.32, "shift_against_N_pm_per_percent_of_strain": 1.02}, "Sc": {"coordination": 4.0, "bond_A": 2.086, "bader_charge_e": 1.89, "born_charge_11_33_e": [3.03, 3.33], "shift_against_N_pm_per_MV_per_cm": 0.49, "shift_against_N_pm_per_percent_of_strain": 2.44}, "N": {"coordination": 3.9, "bond_A": 2.011, "bader_charge_e": -1.74, "born_charge_11_33_e": [-2.87, -3.05]}}, "mean_stress_in_the_plane_GPa": 2.4, "effective_polar_frequency_11_33_per_cm": [529, 435], "ions'_part_of_the_permittivity_33": {"linear": 8.68, "between fields of ±1 MV/cm": 8.69}, "with_the_ions_clamped": {"e33_C_per_m2": -0.79, "C33_GPa": 326}, "ions'_part_of_e33_C_per_m2": {"linear": 3.22, "between strains of ±0.5%": 3.22}}}}, "changes": {"from": "GaN with Sc on 41.7% of the cation sites, as a (0001) film at 0% biaxial strain", "the wurtzite phase's static permittivity along c": {"r²SCAN+rVV10": 0.96, "r²SCAN": 0.89, "PBEsol": 1.03, "LDA": 1.07, "methods_agree_on_the_sign": "yes"}, "the wurtzite phase's e33, in C/m²": {"r²SCAN+rVV10": 0.44, "r²SCAN": 0.42, "PBEsol": 0.45, "LDA": 0.49, "methods_agree_on_the_sign": "yes"}, "the wurtzite phase's d33 with its plane clamped, in pm/V": {"r²SCAN+rVV10": 3.99, "r²SCAN": 3.62, "PBEsol": 4.36, "LDA": 4.64, "methods_agree_on_the_sign": "yes"}, "the wurtzite phase's thickness coupling kt², in %": {"r²SCAN+rVV10": 6.7, "r²SCAN": 6.1, "PBEsol": 6.9, "LDA": 7.5, "methods_agree_on_the_sign": "yes"}, "the wurtzite phase's C33, in GPa": {"r²SCAN+rVV10": -26, "r²SCAN": -26, "PBEsol": -26, "LDA": -28, "methods_agree_on_the_sign": "yes"}}, "r²SCAN+rVV10_structure_of_the_wurtzite_phase": {"cell_A": [[10.099, 0.0, 0.0], [0.0, 11.661, 0.0], [0.0, 0.0, 10.224]], "fractional_positions": {"Ga": "0.9985 0.0037 0.0000; 0.1672 0.2430 0.9999; 0.9938 0.0042 0.5048; 0.1543 0.2534 0.5054; 0.9954 0.1686 0.7552; 0.1608 0.4130 0.7547; 0.9953 0.6685 0.2562; 0.1586 0.9192 0.2550; 0.9926 0.4961 0.5085; 0.9970 0.6684 0.7480; 0.1617 0.9207 0.7506; 0.3342 0.1711 0.2602; 0.5018 0.4107 0.2608; 0.5100 0.2480 0.5072; 0.5012 0.7506 0.0034; 0.5087 0.9209 0.2545; 0.5025 0.9132 0.7505; 0.8339 0.2503 0.0002; 0.6742 0.0014 0.5076; 0.8338 0.2497 0.5084; 0.6743 0.1649 0.7542; 0.8323 0.4158 0.7540; 0.6622 0.4961 0.0008; 0.8361 0.9124 0.2553; 0.6787 0.5003 0.5046; 0.8321 0.7478 0.5051; 0.6721 0.6680 0.7568; 0.8394 0.9189 0.7488", "Sc": "0.0013 0.1608 0.2470; 0.1616 0.4130 0.2431; 0.9965 0.4980 0.9870; 0.1605 0.7572 0.9998; 0.1554 0.7538 0.4946; 0.3318 0.0004 0.0043; 0.4993 0.2521 0.9935; 0.3339 0.0021 0.4837; 0.3290 0.1638 0.7356; 0.5077 0.4181 0.7354; 0.3379 0.4974 0.9986; 0.3335 0.6706 0.2473; 0.3281 0.4945 0.4929; 0.5116 0.7524 0.4970; 0.3326 0.6709 0.7472; 0.6720 0.9965 0.9907; 0.6672 0.1635 0.2500; 0.8314 0.4177 0.2484; 0.8359 0.7528 0.9927; 0.6700 0.6652 0.2407", "N": "0.9967 0.9902 0.1907; 0.1752 0.2402 0.1914; 0.9944 0.1667 0.4510; 0.1489 0.4126 0.4466; 0.9990 0.0054 0.6951; 0.1507 0.2540 0.6955; 0.9984 0.1682 0.9485; 0.1676 0.4042 0.9494; 0.9974 0.5117 0.1893; 0.1571 0.7558 0.2089; 0.9867 0.6577 0.4492; 0.1510 0.9266 0.4437; 0.9979 0.5001 0.7043; 0.1556 0.7567 0.7010; 0.0007 0.6667 0.9363; 0.1578 0.9276 0.9417; 0.3347 0.0021 0.2169; 0.4926 0.2506 0.2009; 0.3318 0.1827 0.4578; 0.5151 0.4124 0.4583; 0.3338 0.9870 0.6922; 0.5126 0.2418 0.6999; 0.3270 0.1670 0.9382; 0.5071 0.4202 0.9362; 0.3412 0.4943 0.2104; 0.5020 0.7620 0.1985; 0.3335 0.6700 0.4542; 0.5166 0.9249 0.4447; 0.3216 0.4958 0.6997; 0.5140 0.7507 0.6993; 0.3367 0.6719 0.9569; 0.4991 0.9081 0.9415; 0.6736 0.9914 0.1946; 0.8353 0.2496 0.1901; 0.6724 0.1650 0.4545; 0.8343 0.4115 0.4535; 0.6708 0.9993 0.7017; 0.8334 0.2509 0.7002; 0.6753 0.1692 0.9470; 0.8212 0.4113 0.9457; 0.6542 0.4919 0.1917; 0.8423 0.7541 0.1955; 0.6791 0.6597 0.4436; 0.8345 0.9150 0.4494; 0.6828 0.5090 0.6951; 0.8338 0.7530 0.6994; 0.6602 0.6611 0.9522; 0.8465 0.9220 0.9367"}}, "run_times": ["one phase's search with PET-MAD, and its r²SCAN+rVV10 relaxations in our DFT code, 2 runs (96 atoms): 163 to 249 s each on 4 vCPUs (AMD EPYC).", "one phase's r²SCAN+rVV10 relaxations in our DFT code as a clamped film, with starts and steps from PET-MAD (96 atoms): 170 s on 8 vCPUs (AMD EPYC).", "r²SCAN+rVV10 relaxations and responses to fields and strains, for 1 phase, in our DFT code (96 atoms): 134 s on one H200.", "the phases relaxed again in r²SCAN, in our DFT code, with steps from PET-MAD (96 atoms): 168 s on 8 vCPUs (AMD EPYC).", "r²SCAN relaxations and responses to fields and strains, for 1 phase, in our DFT code (96 atoms): 76 s on one H200.", "the phases relaxed again in PBEsol, in our DFT code, with steps from PET-MAD (96 atoms): 80 s on 8 vCPUs (AMD EPYC).", "PBEsol relaxations and responses to fields and strains, for 1 phase, in our DFT code (96 atoms): 76 s on one H200.", "the phases relaxed again in LDA, in our DFT code, with steps from PET-MAD (96 atoms): 102 s on 8 vCPUs (AMD EPYC).", "LDA relaxations and responses to fields and strains, for 1 phase, in our DFT code (96 atoms): 55 s on one H200.", "HSE06 single points in our DFT code, with a search for lower electronic states (96 atoms): 19 s on one H200."]}